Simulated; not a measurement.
{"formula": "TmPdIn", "space_group": "P-62m", "property": "phonon-limited electrical resistivity", "method": {"name": "Harmonic phonons and their coupling to the electrons by linear response in r²SCAN, without spin–orbit coupling, and then the Boltzmann equation, whose result our own script scales to the converged plasma energy", "program": "our DFT code", "known_error": "In our tests it gave 0.35 to 1.6 times the measured resistivities of 37 compounds, and typically 0.85 times, but no crystal in those tests has 4f moments."}, "notes": ["The mesh of phonons stands for a supercell 11 Å wide. The electrons' smearing of 0.4 eV, with which the phonons were calculated, can hide a weak charge-density wave. For the sums over the Fermi surface, the phonons and their coupling were interpolated onto a much denser mesh.", "The resistivity that is given without an axis is the inverse of the conductivity's mean over directions, the mean free path is a mean too, and the plasma energy a root mean square.", "Spin fluctuations are left out, and if they are strong here they would add to the resistivity. The 4f moments of Tm, which would scatter the carriers too, are left out.", "In our tests on 20 superconductors, λ in r²SCAN was typically 1.5 times the value inferred from experiment.", "The remaining notes are on the crystal's structure and ground state.", "Tm is calculated as trivalent, with its 4f electrons held in the core, so their moment and levels are left out. Its PAW file is pslibrary's, regenerated with an added f projector that was set by agreement with VASP."], "caution": "Some of these results are doubtful; see the notes after them.", "structure": {"cell": {"a": 7.622, "c": 3.757}, "sites": [["Tm", "3f", 0.4071, 0, 0], ["Pd", "1a", 0, 0, 0], ["Pd", "2d", "1/3", "2/3", 0.5], ["In", "3g", 0.7387, 0, 0.5]], "relaxed_in": "r²SCAN", "starting_structure": "a calculated one from the Materials Project"}, "values": {"resistivity_300K_microohm_cm": 45, "resistivity_by_axis_300K_microohm_cm": {"a": 67, "c": 27}, "resistivity_rise_300K_percent_per_K": 0.34, "resistivity_77K_microohm_cm": 9.4, "resistivity_of_8nm_wire_along_best_of_three_axes_300K_microohm_cm": 31, "current_weighted_mean_free_path_300K_nm": 4.7, "drude_lifetime_300K_fs": 6.9, "electronic_thermal_conductivity_by_wiedemann_franz_300K_W_per_m_K": 16, "plasma_energy_eV": 4.0, "plasma_energy_by_axis_eV": {"a": 3.0, "c": 5.4}, "root_mean_square_fermi_speed_1e6_m_per_s": 0.41, "states_of_both_spins_at_fermi_level_per_eV_per_atom": 0.74, "electron_phonon_coupling_lambda": 0.62, "transport_electron_phonon_coupling": 0.64, "phonon_energy_below_which_half_of_the_transport_coupling_lies_meV": 9.9, "phonon_energy_below_which_half_of_the_resistivity_at_77K_lies_meV": 8.9}, "ground_state": {"method": "r²SCAN", "program": "our DFT code", "energy_above_hull_meV_per_atom": 0, "magnetic_order_without_4f_moments": "none"}, "notes_on_the_results": {"notes": ["The density of states is averaged over much less than 0.1 eV, and a mean over that range differs from it.", "In μΩ cm, the resistivity is 1207 times the transport coupling, λ_tr, over the square of the plasma energy in eV, times 0.98 for how fully 300 K excites the phonons, and times 0.92 for the rest: the current favours the states that scatter least, and the bands change within kT of the Fermi level. The rise with temperature and the value at 77 K are by Ziman's formula, which at 77 K lay 10 to 80% above the full Boltzmann equation in our tests.", "The wire is a square one along c, the best of three directions at right angles, whose walls scatter every electron diffusely. Wires in other directions may differ: in our two tests on cubic metals, they gave up to 7% more in NiAl, and about twice as much in ReO₃.", "The mean free path isn't scaled to the converged plasma energy, and its convergence with the mesh for the Fermi surface wasn't checked. With an eighth of the points on the mesh for the Fermi surface, the resistivity comes out 3% lower, and changes by up to 5% along single directions, and the wire's differs by 5%. That is usually mostly the coarser mesh's own error, and no error bar. The full mesh's density of states is within 3% of the converged one. The phonons' own mesh wasn't refined. At q = (0, 0, 0.5) and q = (0.5, 0, 0.5) in the reciprocal axes of the cell that is given, where a distortion would double the primitive cell, the phonons are merely interpolated, so an instability there could be missed.", "The remaining notes are on the crystal's structure and ground state.", "Learned potentials relaxed some other structures of this formula and put them higher, and DFT didn't calculate them, so one may still be lower."]}, "run_times": {"this_property": ["Our DFT code, r²SCAN single point, 2 runs (9 atoms): 10 s (54 k-points) and 27 s (637 k-points) on 4 vCPUs (AMD EPYC).", "Our DFT code, r²SCAN relaxation (9 atoms, 250 k-points, 7 steps): 40 s on 4 vCPUs (AMD EPYC).", "Our DFT code, r²SCAN relaxation (9 atoms, 637 k-points, 5 steps): 20 s on 16 vCPUs (AMD EPYC).", "Our DFT code, r²SCAN DFPT electron–phonon coupling with its ground state, Boltzmann resistivity and Eliashberg equations (9 atoms, 324 k-points, 12-point q-mesh, 6,144-point fine k- and q-mesh): 14 min on 60 vCPUs (Intel Xeon).", "Together these used 14 vCPU-hours."]}}